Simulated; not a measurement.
{"formula": "ZnCr5Se8", "space_group": "F-43m", "property": "phonon spectrum", "method": {"name": "harmonic phonons by finite displacements in r²SCAN", "program": "The DFT code for the forces and phonopy 4.13 for the interpolation, with our own scripts for the force constants and sums", "known_error": "In our tests on crystals that r²SCAN makes magnetic metals, the highest optical frequency at Γ, without any longitudinal shift, was typically 4% from the measured one and at worst 19% (12 crystals), but it gave a stable ferromagnet (hcp Co) a large imaginary mode in two programs."}, "notes": ["The force constants are from frozen waves at 3 distinct wavevectors, on a superlattice that is at least 14 Å across. The softest waves were calculated again with more k-points.", "The electrons are smeared by 0.15 eV, which weakens any anomaly that comes from the Fermi surface.", "The sums over the modes are given whether or not the crystal survives to each temperature, and leave out anharmonicity, thermal expansion, the electrons' part and the spins' part.", "The k-points can move a metal's low modes far: in our tests a denser mesh raised one by half in one metal, and made a large imaginary one real in another.", "An instability that the Fermi surface causes between the calculated wavevectors could be missed, as could a weak one to a uniform strain.", "The Debye temperature is that of a Debye spectrum with the same mean frequency, and can lie far from the usual one, which rests on the sound waves.", "The dispersion's lines are in the reciprocal axes of the conventional cell, and run from Γ up to the wave that doubles the primitive cell. A point with * is interpolated, which is least sure for the lowest branches, and can make a real mode imaginary.", "The remaining notes are on the crystal's structure and ground state.", "Without a U, r²SCAN can turn an insulating sulfide or selenide with moments into a metal, as r²SCAN did GaV₄S₈ in our tests, though most such metals had no gap in HSE06 either.", "r²SCAN can give a metal moments that are too large, or that the real one lacks, and can choose the wrong order.", "r²SCAN's large moments on Cr made several metals' volumes over 5% too large in our tests."], "caution": "Some of these results are doubtful; see the notes after them.", "structure": {"cell": {"a": 10.573}, "sites": [["Zn", "4a", 0, 0, 0], ["Cr", "4c", 0.25, 0.25, 0.25], ["Cr", "16e", 0.625, 0.625, 0.625], ["Se", "16e", 0.3847, 0.3847, 0.3847], ["Se", "16e", 0.8656, 0.8656, 0.8656]], "relaxed_in": "r²SCAN", "starting_structure": "a calculated one from the Alexandria database"}, "values": {"has_imaginary_modes": false, "highest_frequency_cm-1": 282, "optical_frequencies_at_gamma_cm-1": [95, 95, 95, 97, 97, 97, 111, 111, 111, 124, 124, 139, 139, 139, 147, 147, 170, 170, 170, 200, 200, 200, 200, 217, 220, 220, 232, 232, 232, 240, 240, 240, 251, 251, 251, 275, 275, 275, 282], "frequencies_at_zone_boundary_cm-1": {"L": [30, 30, 72, 72, 87, 97, 97, 104, 109, 118, 118, 120, 132, 132, 132, 143, 143, 148, 150, 150, 160, 160, 178, 190, 199, 199, 222, 225, 225, 226, 232, 232, 238, 238, 246, 248, 248, 259, 259, 259, 267, 279], "X": [59, 59, 69, 69, 93, 94, 103, 103, 106, 116, 119, 119, 119, 135, 146, 146, 146, 146, 146, 147, 162, 162, 178, 181, 199, 199, 220, 222, 224, 224, 227, 239, 240, 240, 247, 250, 254, 256, 256, 260, 260, 267]}, "dispersion_cm-1": {"(ζ, 0, 0)": {"ζ = 0": [0, 0, 0, 95, 95, 95, 97, 97, 97, 111, 111, 111, 124, 124, 139, 139, 139, 147, 147, 170, 170, 170, 200, 200, 200, 200, 217, 220, 220, 232, 232, 232, 239, 239, 239, 251, 251, 251, 275, 275, 275, 282], "ζ = 1/2*": [32, 32, 63, 85, 85, 92, 99, 99, 99, 109, 115, 115, 119, 135, 143, 144, 144, 148, 151, 155, 165, 165, 185, 192, 200, 200, 220, 221, 225, 230, 230, 230, 239, 239, 246, 251, 252, 252, 266, 269, 269, 275], "ζ = 1": [59, 59, 69, 69, 93, 94, 103, 103, 106, 116, 119, 119, 119, 135, 146, 146, 146, 146, 146, 147, 162, 162, 178, 181, 199, 199, 220, 222, 224, 224, 227, 239, 240, 240, 247, 250, 254, 256, 256, 260, 260, 267]}, "(ζ, ζ, 0)": {"ζ = 0": [0, 0, 0, 95, 95, 95, 97, 97, 97, 111, 111, 111, 124, 124, 139, 139, 139, 147, 147, 170, 170, 170, 200, 200, 200, 200, 217, 220, 220, 232, 232, 232, 239, 239, 239, 251, 251, 251, 275, 275, 275, 282], "ζ = 1/2*": [36, 48, 70, 74, 89, 93, 98, 100, 106, 108, 109, 125, 133, 134, 141, 144, 145, 148, 150, 152, 157, 160, 182, 188, 199, 200, 221, 224, 225, 226, 231, 231, 238, 240, 247, 247, 251, 257, 258, 265, 266, 275], "ζ = 1": [59, 59, 69, 69, 93, 94, 103, 103, 106, 116, 119, 119, 119, 135, 146, 146, 146, 146, 146, 147, 162, 162, 178, 181, 199, 199, 220, 222, 224, 224, 227, 239, 240, 240, 247, 250, 254, 256, 256, 260, 260, 267]}, "(ζ, ζ, ζ)": {"ζ = 0": [0, 0, 0, 95, 95, 95, 97, 97, 97, 111, 111, 111, 124, 124, 139, 139, 139, 147, 147, 170, 170, 170, 200, 200, 200, 200, 217, 220, 220, 232, 232, 232, 239, 239, 239, 251, 251, 251, 275, 275, 275, 282], "ζ = 1/4*": [20, 20, 61, 84, 84, 91, 98, 98, 103, 112, 112, 114, 126, 126, 143, 143, 144, 149, 149, 158, 165, 165, 189, 195, 200, 200, 220, 221, 221, 229, 232, 232, 239, 239, 244, 249, 249, 254, 268, 268, 272, 280], "ζ = 1/2": [30, 30, 72, 72, 87, 97, 97, 104, 109, 118, 118, 120, 132, 132, 132, 143, 143, 148, 150, 150, 160, 160, 178, 190, 199, 199, 222, 225, 225, 226, 232, 232, 238, 238, 246, 248, 248, 259, 259, 259, 267, 279]}}, "density_of_states": {"bin_width_cm-1": 20, "percent_of_modes": [0, 2, 2, 4, 8, 9, 8, 16, 4, 7, 1, 17, 13, 8, 0]}, "mean_frequency_cm-1": 171, "mean_frequency_by_element_cm-1": {"Zn": 139, "Cr": 208, "Se": 152}, "debye_temperature_of_the_mean_frequency_K": 328, "widest_gap_cm-1": 17, "branch_groups": [{"branches": 22, "range_cm-1": [0, 170], "kinetic_energy_percent": {"Se": 74, "Cr": 17}}, {"branches": 4, "range_cm-1": [177, 200], "kinetic_energy_percent": {"Se": 70, "Zn": 18, "Cr": 11}}, {"branches": 16, "range_cm-1": [217, 282], "kinetic_energy_percent": {"Cr": 68, "Se": 31}}], "zero_point_energy_meV_per_atom": 31.8, "vibrational_free_energy_meV_per_atom": {"50 K": 31, "100 K": 28, "200 K": 9, "298 K": -20, "600 K": -152, "1000 K": -387}, "vibrational_entropy_J_per_K_mol_atoms": {"50 K": 3.3, "100 K": 10.8, "200 K": 24.0, "298 K": 33.0, "600 K": 49.9, "1000 K": 62.5}, "isochoric_heat_capacity_J_per_K_mol_atoms": {"50 K": 6.6, "100 K": 15.4, "200 K": 21.7, "298 K": 23.4, "600 K": 24.5, "1000 K": 24.8}, "isochoric_specific_heat_at_298_K_J_per_g_K": 0.342, "mean_on_site_force_constant_N_per_m": {"Zn": 84, "Cr": 146, "Se": 124}, "rms_displacement_along_one_axis_at_298_K_Å": {"Zn": 0.108, "Cr": 0.097, "Se": 0.101}, "rms_displacement_along_one_axis_at_0_K_Å": {"Zn": 0.047, "Cr": 0.044, "Se": 0.042}}, "ground_state": {"method": "r²SCAN", "program": "dft", "energy_above_hull_meV_per_atom": 27, "magnetic_order": "ferromagnetic"}, "notes_on_the_results": {"notes": ["Those differ slightly, which adds to the error of any difference between the runs, and can by itself fail a check.", "The zone's boundary is listed only where a wave doubles the cell. The softest mode there has 75% of its kinetic energy on Se and 21% on Cr, and moves the atoms mostly across the wavevector. Se moves furthest.", "The forces are those of its calculated ferromagnetic order at 0 K.", "The remaining notes are on the crystal's structure and ground state.", "The gap depends on the magnetic order: on the k-points of the final runs in r²SCAN, an order with opposed spins at +19.4 meV per Cr has a gap of about 0.4 eV, where the given order has none.", "The Cr ions lie on a symmetry axis and, by a rough count from the net moment, may have their d level partly filled, and no run started from a Jahn–Teller distortion that alternates from ion to ion. So r²SCAN could have missed a gap that needs such a distortion, or an order of the orbitals or charges.", "The ground state's Fermi level lies about 0.4 eV below a gap of about 0.3 eV, with 1 hole between them for every 14 atoms."]}, "run_times": {"this_property": ["r²SCAN single point (14 atoms, 128 k-points, spin-polarised): 63 s on 4 vCPUs (AMD EPYC).", "r²SCAN single point, 29 runs (spin-polarised): from 30 s (14 atoms, 8×8×8 k-mesh) to 11 min (28 atoms, 256 k-points) on 16 vCPUs (AMD EPYC), summing to 84 min.", "r²SCAN single point, 7 runs (28 atoms, 256 k-points, spin-polarised): 55 to 67 min each on 16 vCPUs, summing to 6.9 h.", "phonopy, phonon spectrum and thermal properties from given force constants (14 atoms): 2 s on 4 vCPUs (AMD EPYC).", "phonopy, phonon density of states from given force constants (14 atoms): 2 s on 4 vCPUs (AMD EPYC).", "phonopy, phonon dispersion from given force constants (14 atoms): 2 s on 4 vCPUs (AMD EPYC).", "Together these used 133 vCPU-hours."]}}